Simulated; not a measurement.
{"formula": "CsSmSiS4", "space_group": "P2_12_12_1", "property": "point defect", "of": {"defect": "Ba on Cs's site"}, "method": {"name": "HSE06 supercell at one k-point, with the atoms held where r²SCAN+rVV10 left them after a search in PBEsol, and corrected for its size", "program": "VASP 6.6.1, with our DFT code for the band gap and the permittivities, and pydefect 0.10.1 for the correction"}, "notes": ["Charges from +1 to −1 were calculated, in a supercell of 112 atoms whose images lie 13.4 Å apart. There, at one mean-value k-point, away from Γ, VASP relaxed ten defect structures with PBEsol, and then, with r²SCAN+rVV10, the best at each charge that the defect held. A relaxation stops, often at its first step in the second functional, once it is predicted to gain under 4 meV more in the first or 8 meV in the second, and that gain is counted. One that runs out of steps may have up to 50 meV left. The size correction (after Kumagai and Oba) uses a static permittivity of 6.3 to 11.0 by axis.", "Only the nearest neighbours are listed, so longer bonds may be left out.", "The remaining notes are on the crystal's structure and ground state.", "Sm is calculated as trivalent, with its 4f electrons held in the core, so their moment and levels are left out. Its PAW file is pslibrary's, regenerated with an added f projector that was set by agreement with VASP.", "Sm's empty 4f level may really lie below the conduction band, and narrow the gap.", "The gap in r²SCAN+rVV10 is usually too narrow, unless a real 4f level lies inside it."], "caution": "Some of these results are doubtful; see the notes after them.", "values": {"host_band_gap_eV": 3.82, "stable_charges": [1, 0], "transition_levels": [{"charges": "+1/0", "above_valence_band_eV": null, "below_conduction_band_eV": null}]}, "structure": {"cell": {"a": 6.378, "b": 6.708, "c": 17.629}, "sites": [["Cs", "4a", -0.0032, 0.0098, 0.0325], ["Sm", "4a", 0.2069, 0.5164, 0.728], ["Si", "4a", 0.2109, 0.0182, 0.3353], ["S", "4a", 0.0517, 0.5147, 0.0933], ["S", "4a", 0.0698, 0.7489, 0.8564], ["S", "4a", 0.1061, 0.246, 0.8482], ["S", "4a", 0.1181, 0.0651, 0.221]], "relaxed_in": "r²SCAN+rVV10", "starting_structure": "a measured one from the Crystallography Open Database"}, "ground_state": {"method": "r²SCAN+rVV10", "program": "our DFT code", "energy_above_hull_meV_per_atom": 0, "magnetic_order_without_4f_moments": "none"}, "notes_on_the_results": {"notes": ["VASP then ran HSE06 on two of the defect's structures and on the perfect cell, with the atoms held. Those are the states that were stable in r²SCAN or might become so, and the hybrid hasn't tested any other charge. The valence-band top is the perfect cell's highest level, moved by r²SCAN's step from its k-point to the true top, and the gap of 3.8 eV is HSE06's by our DFT code. The 4f electrons of Sm are held in the core, so any band edge, level or trapping that they would bring is left out.", "A carrier is widely spread in the hybrid. In so small a cell its exchange with itself and the size correction then make its level too deep, so that isn't settled.", "As the Fermi level rises through the gap, the defect's charge goes from +1 to 0. (+1/0) isn't settled, and came out 3.66 eV above the valence-band top and 0.16 eV below the conduction-band bottom. No negative state was found to be stable in the gap.", "Counting from the valence-band top, the study from r²SCAN+rVV10's energies, in the same gap, has (+1/0) not settled.", "At a charge of +1, it has 8 S at 3.33 to 3.72 Å and 2 Si at 4.02 to 4.09 Å, where Cs had 9 S at 3.43 to 4.18 Å and 1 Si at 3.95 Å (of which 1 S is now 4.51 Å away), and lies 0.4 Å off the site. At a charge of 0, with one unpaired electron and 70% of the atoms' spin on six Sm, it has 8 S at 3.25 to 3.87 Å and 1 Si at 3.93 Å, where Cs had 9 S at 3.43 to 4.18 Å and 1 Si at 3.95 Å (of which 1 Si is now 4.22 Å away and 1 S is now 4.61 Å away), and lies 0.5 Å off the site.", "At a charge of 0 a carrier has a wide orbital, which in so small a cell gains up to 0.04 eV too much by exchange with itself, so it may be bound that much less. At a charge of 0 the structure wasn't relaxed in the hybrid, and may spread the electron too far in so polar a crystal, so its level may be deeper.", "At a charge of −1 the extra electrons spread widely from each of the search's usual starting structures that settled in PBEsol, whose conduction band lies too low. So four distorted starting structures were relaxed again at a k-point where that band lies 0.18 eV higher. None gave a settled structure with those electrons localised in the gap. A DX centre isn't ruled out.", "HSE06 often makes so wide a gap too narrow, by a few tenths of an eV or, in the widest, by over 2 eV, so levels may lie further from one edge or both than is given, and one just inside the true gap may be missed."], "on_the_method": {"known_error": "Twenty donors' levels were 0.13 eV from measured ones on average, but the eight deeper than 0.1 eV were 0.3 off and the worst 1.2."}}, "run_times": {"this_property": ["Our DFT code, r²SCAN single point, 2 runs (28 atoms): 24 s (12 k-points) and 89 s (60 k-points) on 4 vCPUs (Intel Xeon).", "Our DFT code, r²SCAN single point with band energies, 3 runs (28 atoms): from 26 s (12 k-points, bands at 13 k-points) to 70 s (36 k-points, bands at 4 k-points) on 4 vCPUs, summing to 2.3 min.", "Our DFT code, HSE06 single point with band energies (28 atoms, 8 k-points, bands at 2 k-points): 3.4 min on 32 vCPUs (Intel Xeon).", "Our DFT code, r²SCAN DFPT Γ-point phonons, permittivity and Born charges with their ground state (28 atoms, 12 k-points, 72-point k-mesh for the field's response in a reduced basis): 9.1 min on 16 vCPUs (AMD EPYC).", "pydefect, finite-size charge corrections, 18 runs: 2 to 5 s each on 4 vCPUs, summing to 52 s.", "Its runs, timed or not, include those on the perfect crystal, and the semilocal search for the defect's structures."]}}